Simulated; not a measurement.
{"formula": "Ta2RhAu", "space_group": "P4mm", "property": "Mössbauer parameters", "of": {"nucleus": "197Au"}, "method": {"name": "r²SCAN", "program": "dft", "known_error": "Those of linear gold(I) were 11 to 38% too small, and those of square-planar gold(III) up to 1.9 mm/s off, most of all where the measured one is near zero."}, "notes": ["Spin–orbit coupling is left out, which can move the gradients at and beside Ta and Au. In our tests it moved some heavy elements' by next to nothing, and Bi's in Bi₂Se₃ by over half.", "The line was fitted to shifts from −1.47 to +2.45 mm/s, so one outside that range may be further off."], "values": {"sites": {"Au": {"isomer_shift_mm_per_s": null, "quadrupole_splitting_mm_per_s": -1.17, "Vzz_1e21_V_per_m2": -11.0, "asymmetry": 0, "Vzz_axis": "along c (towards a neighbouring Ta)"}}}, "structure": {"cell": {"a": 3.299, "c": 6.147}, "sites": [["Ta", "1a", 0, 0, 0], ["Ta", "1b", 0.5, 0.5, 0.2856], ["Rh", "1a", 0, 0, 0.4922], ["Au", "1b", 0.5, 0.5, 0.7596]], "relaxed_in": "r²SCAN", "starting_structure": "a calculated one from the Alexandria database"}, "ground_state": {"method": "r²SCAN", "program": "dft", "energy_above_hull_meV_per_atom": 26, "magnetic_order": "none"}, "notes_on_the_results": {"notes": ["The parameters are for atoms at rest. Velocities are for the γ ray of 77.3 keV. The splitting has the sign of eQVzz, for the ground level's tabulated quadrupole moment Q of +547 mb (Stone, IAEA, INDC(NDS)-0833, 2021).", "At Au the isomer shift comes out as +4.58 mm/s.", "By Löwdin's projections in the DFT code, Au's d orbitals hold 9.48 electrons, and dxy + dx²−y² − (dxz + dyz)/2 − dz² is +0.04, with z along the axis of Vzz. These counts move charge from anions to cations, so they compare only between sites with like neighbours, and to about 0.03 electron. A positive imbalance makes Vzz more positive, but uneven p orbitals, which aren't counted, often outweigh it.", "The isomer shift is against a source in Pt, from the density at the nucleus by a straight line that is fitted to the measured shifts of 12 sites. It misses those by nearly a fifth of their range, so the shift isn't given as a value."]}, "run_times": {"this_property": ["r²SCAN single point with electric field gradients (4 atoms, 14,976 k-points): 2.1 min on 4 vCPUs (Intel Xeon).", "r²SCAN single point with electric field gradients on a coarser k-mesh as a check (4 atoms, 5,832 k-points): 73 s on 4 vCPUs (Intel Xeon).", "r²SCAN single point (4 atoms, 3,150 k-points): 28 s on 4 vCPUs (AMD EPYC).", "Together these used 15 vCPU-minutes."]}}